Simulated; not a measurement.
{"formula": "ZnGaPS", "space_group": "R3m", "property": "lattice thermal conductivity", "of": {"temperature_K": 300}, "method": {"name": "the phonons' Boltzmann equation with three-phonon, four-phonon and isotope scattering, and wave-like tunnelling between branches, on forces from r²SCAN", "program": "The DFT code, phono3py 4.13 and FourPhonon 1.3, with our own scripts for the force constants", "known_error": "In our test of r²SCAN near 300 K on 44 crystals that are bonded in three dimensions, it lay typically 13% above single crystals' measured values and 50% above polycrystals', and one in ten was off by a factor of 2."}, "notes": ["The crystal is taken as perfectly ordered, and any mixing of its elements on one kind of site, as in a solid solution, would usually lower the conductivity, and greatly if their masses differ widely.", "The conductivity is a mean over directions, for the perfect lattice as it is at 0 K, whether or not that survives to this temperature.", "The force constants were fitted to the forces in 150 randomly displaced supercells, with Born charges found by perturbation theory with r²SCAN.", "The strongest bonds set the cubic forces' share, which says little of a loosely held atom.", "The carriers' medians are weighted by the heat that each mode carries, and that of the free path needn't be the product of the other two. These medians follow whichever modes still carry the heat, so more scattering can raise them.", "Branches are counted from the lowest at each wavevector.", "The phonons' mesh has 3,249 wavevectors, and a listed mode's share of the heat is that of all its equivalent wavevectors together. The modes nearest Γ also stand for the longer waves that the mesh misses, so their shares, and those of the lowest frequencies, depend on the mesh.", "The grains' walls are taken to scatter every phonon. The values by axis within one grain have the bulk crystal's tunnelling.", "Wavevectors q are in the reciprocal axes of the conventional cell.", "The remaining notes are on the crystal's structure and ground state.", "The gap in r²SCAN is typically 20 to 30% too narrow, by our tests."], "structure": {"cell": {"a": 3.834, "c": 18.836}, "sites": [["Zn", "3a", 0, 0, 0], ["Ga", "3a", 0, 0, 0.4972], ["P", "3a", 0, 0, 0.1242], ["S", "3a", 0, 0, 0.6218]], "relaxed_in": "r²SCAN", "starting_structure": "a calculated one from the Materials Project"}, "values": {"conductivity_W_per_m_K": 31, "conductivity_by_axis_W_per_m_K": {"a": 30, "b": 30, "c": 33}, "isotopically_pure_conductivity_W_per_m_K": 33, "conductivity_in_100_nm_grains_W_per_m_K": 9.5, "conductivity_by_axis_within_one_100_nm_grain_W_per_m_K": {"a": 10, "b": 10, "c": 8.3}, "frequency_below_which_heat_is_carried_in_100_nm_grains_cm-1": {"50%": 82, "90%": 145}, "percent_of_heat_by_the_lowest_three_branches_in_100_nm_grains": 65, "lattice_thermal_diffusivity_mm2_per_s": 17, "isochoric_heat_capacity_MJ_per_m3_K": 1.84, "heat_carriers": {"median_free_path_nm": 410, "median_speed_km_per_s": 3.2, "median_lifetime_ps": 130, "percent_of_heat_capacity_that_carries_half_the_heat": 0.62}, "frequency_below_which_heat_is_carried_cm-1": {"50%": 49, "90%": 112}, "percent_of_heat_by_frequency_cm-1": {"0 to 20": 8, "20 to 40": 28, "40 to 60": 27, "60 to 80": 16, "80 to 100": 6, "100 to 120": 6, "120 to 140": 4, "over 140": 4}, "percent_of_heat_by_branch": {"1": 34, "2": 27, "3": 25, "4": 5, "5": 7, "6": 1, "7 to 12": 1}, "modes_that_carry_the_most_heat": [{"branch": 3, "at": "q = (1/19, 0, 0)", "equivalent_wavevectors": 6, "frequency_cm-1": 32, "speed_km_per_s": 6.1, "lifetime_ps": 240, "percent_of_heat": 4.6}, {"branch": 2, "at": "q = (1/19, 0, 0)", "equivalent_wavevectors": 6, "frequency_cm-1": 18, "speed_km_per_s": 3.5, "lifetime_ps": 550, "percent_of_heat": 3.4}, {"branch": 1, "at": "q = (1/19, 0, 1/3)", "equivalent_wavevectors": 6, "frequency_cm-1": 28, "speed_km_per_s": 3.5, "lifetime_ps": 560, "percent_of_heat": 3.4}, {"branch": 3, "at": "q = (1/19, 0, 1/3)", "equivalent_wavevectors": 6, "frequency_cm-1": 44, "speed_km_per_s": 5.5, "lifetime_ps": 210, "percent_of_heat": 3.2}, {"branch": 3, "at": "q = (0, 0, 1/3)", "equivalent_wavevectors": 2, "frequency_cm-1": 37, "speed_km_per_s": 6.3, "lifetime_ps": 370, "percent_of_heat": 3.2}, {"branch": 3, "at": "q = (0, 1/19, 1/3)", "equivalent_wavevectors": 6, "frequency_cm-1": 47, "speed_km_per_s": 5.8, "lifetime_ps": 160, "percent_of_heat": 2.7}, {"branch": 1, "at": "q = (1/19, 0, 0)", "equivalent_wavevectors": 6, "frequency_cm-1": 16, "speed_km_per_s": 3.2, "lifetime_ps": 500, "percent_of_heat": 2.7}, {"branch": 1, "at": "q = (0, 1/19, 1/3)", "equivalent_wavevectors": 6, "frequency_cm-1": 22, "speed_km_per_s": 2.7, "lifetime_ps": 620, "percent_of_heat": 2.2}], "heat_capacity_weighted_anharmonic_linewidth_percent_of_frequency": 1.2, "cubic_forces_at_classical_thermal_displacements_percent_of_harmonic": 17, "four_phonon_percent_of_heat_carrying_phonons_scattering": 10, "tunnelling_percent_of_conductivity": 0}, "ground_state": {"method": "r²SCAN", "program": "dft", "energy_above_hull_meV_per_atom": 25, "magnetic_order": "none"}, "notes_on_the_results": {"notes": ["The conductivity would be 12% higher without four-phonon scattering, and 1% lower in the relaxation-time approximation.", "Our own correction for the longest sound waves, which phono3py's mesh samples poorly, gives 13% of the conductivity.", "By the fitted force constants, the lowest optical mode at Γ is 78 cm⁻¹, moving the atoms mostly perpendicular to c, with 40% of its kinetic energy on Zn, 36% on Ga, 13% on P and 11% on S; and the lowest mode of the waves that double the cell, at q = (0, 0, 3/2), is 63 cm⁻¹, moving the atoms mostly perpendicular to c, with 52% of its kinetic energy on Ga, 20% on Zn and 19% on P.", "A separate calculation of its harmonic spectrum, by frozen waves, found no imaginary mode at its own wavevectors."]}, "run_times": {"this_property": ["Drawing of randomly displaced supercells: 1 s on 4 vCPUs (Intel Xeon).", "r²SCAN single point, 14 runs: from 10 s (28 atoms, 20 k-points) to 17 s (32 atoms, 18 k-points) on 16 vCPUs (AMD EPYC), summing to 3.0 min.", "r²SCAN single point, 140 runs: from 9 s (16 atoms, 20 k-points) to 47 s (32 atoms, 12 k-points) on 4 vCPUs, summing to 42 min.", "r²SCAN DFPT permittivity and Born charges with their ground state (4 atoms, 196 k-points, further k-points of its own for the field's response): 3 s on one H100 GPU.", "phono3py and FourPhonon, phonon Boltzmann transport with three-phonon scattering and randomly sampled four-phonon processes, after a fit of force constants to given forces (4 atoms, 3,249 three-phonon q-points): 2.7 min on 16 vCPUs (AMD EPYC).", "Together these used 4.3 vCPU-hours and 3 s of an H100."]}}